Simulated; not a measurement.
{"formula": "SbOSe", "space_group": "C2", "property": "one free layer's structure and bands, and the energy to peel it off the crystal", "method": {"name": "r²SCAN+rVV10, with HSE06 for the gap that is marked so", "program": "dft", "known_error": "In our tests its exfoliation energies lay within the wide scatter of measurements for three crystals and 35% under the one measurement for a fourth, the gaps of 11 monolayers were on average a fifth narrower than tunnelling spectra give on a substrate (which itself narrows them), and the ionisation energies of three dichalcogenides were within 0.15 eV of the usual values on a substrate, so that with the narrow gaps their affinities came out 0.4 to 0.6 eV too large, while wide-gap BN's ionisation energy was 1.5 eV too small. Those tests were all without HSE06."}, "notes": ["Energies are for each Å² that the layer has in the crystal.", "Here k is in the reciprocal vectors of the layer's cell.", "The layer's other figures leave out spin–orbit coupling.", "The layer was relaxed with about 14 Å of vacuum between its images, keeping its symmetry, and wasn't tested for distortions or unstable vibrations. Its cell is converged to about 0.3% by its stress, with any steps made between relaxations in fixed cells.", "The space group and the ground state are the bulk crystal's, as are the sizes of the errors in the later notes, though their warnings about the method hold for the layer too."], "caution": "Some of these results are doubtful; see the notes after them.", "structure": {"free_layer": {"layer_group_in_its_standard_setting": "c211", "cell": {"a": 3.886, "b": 7.615, "gamma": 104.78}, "columns": ["element", "x", "y", "height_Å"], "atoms": [["Sb", 0.8632, 0.669, -0.623], ["Sb", 0.1942, 0.331, 0.623], ["O", 0.1613, 0.4872, -0.931], ["O", 0.6741, 0.5128, 0.931], ["Se", 0.5001, 0.1158, -0.816], ["Se", 0.3843, 0.8842, 0.816]], "relaxed_in": "r²SCAN+rVV10"}, "bulk_crystal": {"cell": {"a": 14.984, "b": 3.969, "c": 4.316, "beta": 98.02}, "sites": [["Sb", "4c", 0.1641, 0, 0.3285], ["O", "4c", 0.2494, 0.8895, 0.7155], ["Se", "4c", 0.07, 0.417, 0.6622]], "relaxed_in": "r²SCAN+rVV10", "starting_structure": "a calculated one from the Alexandria database"}}, "values": {"exfoliation_energy_meV_per_Å2": 22.2, "exfoliation_energy_meV_per_atom": 110, "layer_band_gap_eV": 1.84, "layer_gap_is_direct": false, "layer_least_direct_gap_eV": 2.03, "layer_valence_top_at": "Γ", "layer_conduction_bottom_at": "a point near k = (0, 0.39)", "layer_band_gap_hse06_eV": 2.47, "layer_band_gap_with_spin_orbit_eV": 1.82, "layer_ionisation_energy_eV": 5.32, "layer_electron_affinity_eV": 3.47, "layer_magnetic_order": "none", "layer_thickness_between_outermost_nuclei_Å": 1.86, "layer_strain_when_freed_percent": {"least": -2.1, "greatest": -1.7}, "layer_spacing_in_the_crystal_Å": 4.27, "shortest_contact_between_layers_Å": 3.13}, "ground_state": {"method": "r²SCAN+rVV10", "program": "dft", "energy_above_hull_meV_per_atom": 116, "magnetic_order": "none"}, "notes_on_the_results": {"notes": ["Where the edges lie is less sure than the gap, since other valleys may come close.", "In HSE06, by the DFT code, at the same positions and without spin–orbit coupling, the layer's gap is 2.47 eV, indirect by 0.15 eV. The crystal's gap in HSE06 is 1.48 eV.", "In the DFT code's r²SCAN+rVV10, the layer's gap is 1.82 eV with spin–orbit coupling and 1.84 eV without.", "The shortest contact between the crystal's layers is Sb–O, which may be partly a chemical bond, unlike those in the van der Waals crystals of our tests.", "The remaining notes are on the crystal's structure and ground state.", "At its size, the gap in r²SCAN+rVV10 is typically 20 to 40% too narrow, by our tests, and can be under half the real one."]}, "run_times": {"this_property": ["r²SCAN+rVV10 single point, 6 runs (6 atoms): from 11 s (15 k-points, cell with vacuum) to 31 s (288 k-points) on 4 vCPUs, summing to 1.9 min.", "r²SCAN+rVV10 single point, 3 runs (6 atoms, 288 k-points): 7 to 14 s each on 16 vCPUs (Intel Xeon), summing to 32 s.", "r²SCAN+rVV10 relaxation in a fixed cell, 5 runs (6 atoms, 32 k-points, cell with vacuum): from 9 s (6 steps) to 10 s (7 steps) on 16 vCPUs (Intel Xeon), summing to 47 s.", "r²SCAN+rVV10 single point with band energies, 2 runs (6 atoms, 18 k-points, bands at 63 k-points, cell with vacuum): 13 to 17 s each on 16 vCPUs (Intel Xeon).", "r²SCAN+rVV10 single point with band energies, 2 runs (6 atoms, 18 k-points, bands at 32 k-points, cell with vacuum): 31 s each on 4 vCPUs (Intel Xeon).", "HSE06 single point with band energies, 2 runs (6 atoms): 22 s (24 k-points, bands at 2 k-points, cell with vacuum) and 22 s (144 k-points, bands at 6 k-points) on 16 vCPUs (Intel Xeon).", "r²SCAN+rVV10+SOC single point with band energies (6 atoms, 15 k-points, bands at 11 k-points, cell with vacuum): 17 s on 16 vCPUs (Intel Xeon).", "Together these used 57 vCPU-minutes."]}}